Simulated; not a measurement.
{"formula": "Rb3Li2UBr9", "space_group": "P-3m1", "property": "relaxed structure and formation energy", "method": {"name": "r²SCAN+U (U = 1 eV on uranium)", "program": "dft", "known_error": "On oxides and halides of Ce and uranium in our tests, it missed measured formation enthalpies by 0.04 eV per atom on average."}, "notes": ["A learned potential took the relaxation's first steps, and DFT finished it. No distortion of lower symmetry was looked for, except any that an order of spins or orbitals brings, so the crystal may be unstable against one.", "The values with spin–orbit coupling rest on a further run, with no atom moved and the spins started along c. All the others leave it out.", "The hull is built from a list of measured and predicted phases of these elements, in the same method. Most of those were relaxed by a learned potential and then loosely by DFT, which in a few left the potential's cell as it was.", "The energies of the metals with a U, and of O₂, F₂ and Cl₂, each have a shift that is fitted to measured formation enthalpies.", "A label such as Rb1 counts that element's sites, in the structure's order.", "The formation energy is relative to bcc Rb, bcc Li, uranium's fitted energy and solid Br₂.", "Our list of phases has no other structure of this formula, so none was compared.", "The moments on uranium are the spins alone, without the orbital moment, which opposes the spin and is usually as large or larger. The real moments on uranium, and their order, may be quite different, or they may vanish.", "Uranium has no stable isotope, so this crystal is radioactive.", "The formation energy isn't corrected for spin–orbit coupling.", "In our tests on UO₂, CeO₂ and CeF₃, the gap in r²SCAN+U was about 1 to 3 eV too narrow (against the measured gaps in Chen and Kaltsoyannis, J. Phys. Chem. C 126, 11426, 2022; Lukens et al., Chemical Science, 2023; and Itoh et al., Journal of Luminescence, 2009).", "With spin–orbit coupling a gap in r²SCAN+U is usually too narrow, so it needn't be nearer the real one than the gap without.", "r²SCAN+U can choose the wrong magnetic order, or give one to a crystal that really has none."], "caution": "Some of these results are doubtful; see the notes after them.", "values": {"formation_energy_eV_per_atom": -1.816, "energy_above_hull_meV_per_atom": 31, "band_gap_eV": 1.62, "gap_is_direct": false, "least_direct_gap_eV": 1.79, "density_g_per_cm3": 4.02, "volume_Å3_per_atom": 33.81, "magnetic_order": "ferromagnetic", "kind_of_order_is_decided_in_this_method": false, "net_moment_μB_per_formula_unit": 2.0, "band_gap_with_spin_orbit_eV": 1.37, "dimensions_of_bonding": 3, "is_polar": false, "nearest_neighbours_Å": {"Li–Br": 2.5, "U–Br": 2.78, "Rb–Br": 3.54}, "neighbours": {"Rb1": "12 Br (6 at 3.87 and 6 at 3.96 Å) [RbBr₁₂ cuboctahedron]", "Rb2": "9 Br (3 at 3.54 and 6 at 3.90 Å) and 1 Li at 3.86 Å [3 more Br at 4.37 Å]", "Li": "6 Br (3 at 2.50 and 3 at 3.09 Å) [LiBr₆ octahedron, uneven bonds, angles 77 to 102°]", "U": "6 Br at 2.78 Å [UBr₆ octahedron]", "Br1": "2 Li at 2.50 Å (180° apart) and 4 Rb (2 at 3.54 and 2 at 3.87 Å)", "Br2": "1 U at 2.78 Å, 1 Li at 3.09 Å and 3 Rb (2 at 3.90 and 1 at 3.96 Å)"}, "lowest_mixture_of_other_formulas": [{"formula": "Rb2UBr6", "space_group": "P2_1/c", "share_of_atoms": 0.6, "formation_energy_eV_per_atom": -1.859, "structure_is_from": "Alexandria"}, {"formula": "RbLiBr2", "space_group": "Cmcm", "share_of_atoms": 0.267, "formation_energy_eV_per_atom": -1.871, "structure_is_from": "the Materials Project"}, {"formula": "LiBr", "space_group": "P6_3mc", "share_of_atoms": 0.133, "formation_energy_eV_per_atom": -1.743, "structure_is_from": "the Materials Project"}], "energy_above_that_mixture_meV_per_atom": 31}, "structure": {"cell": {"a": 7.743, "c": 9.768}, "sites": [["Rb", "1a", 0, 0, 0], ["Rb", "2d", "1/3", "2/3", 0.2816], ["Li", "2d", "1/3", "2/3", 0.8864], ["U", "1b", 0, 0, 0.5], ["Br", "3e", 0.5, 0, 0], ["Br", "6i", 0.1679, 0.8321, 0.6667]], "relaxed_in": "r²SCAN+U (U = 1 eV on uranium)", "before_relaxation": {"source": "a calculated one from the Alexandria database", "space_group": "P-3m1", "cell": {"a": 7.848, "c": 9.905}, "sites": [["Rb", "1a", 0, 0, 0], ["Rb", "2d", "1/3", "2/3", 0.2815], ["Li", "2d", "1/3", "2/3", 0.8897], ["U", "1b", 0, 0, 0.5], ["Br", "3e", 0.5, 0, 0], ["Br", "6i", 0.1662, 0.8338, 0.6638]]}}, "notes_on_the_results": {"notes": ["Another state ties with parallel spins, which are shown by convention.", "Through its 6 Br, Li shares corners with 3 Li (Li–Br–Li 180°) and 3 U. Through its 6 Br, U shares corners with 6 Li. That count leaves out Rb.", "The LiBr in the mixture lies 7 meV per atom below its usual form, which is in space group Fm-3m (COD 9008664).", "The magnetic order is undecided, since the lowest states are too close to rank with confidence. The spins lie 7.7 Å or more apart and hardly couple, so they would be paramagnetic at all but the lowest temperatures.", "The gap depends on the order: in r²SCAN+U and on the same k-points, another state, with opposed spins and no net moment, has a gap that is 0.10 eV wider.", "Occupations of the f shells' natural orbitals, out of 1 for each spin, with U = 1 eV on uranium: U, majority 1.00 × 2, 0.16 × 2, 0.07, 0.05 × 2 and minority 0.09 × 2, 0.08, 0.04 × 2, 0.03, 0.00. These 5f orbitals are found without spin–orbit coupling, which would mix them, so the real states are combinations of them.", "The electrons with a U may settle in several states, and this is the lowest that a search found in this cell.", "The band gap is indirect, from Γ to M. Both edges of the gap belong to the majority spin. The least direct gap within one spin lies at L."]}, "run_times": {"relaxation_and_ground_state": ["The learned potential PET-OMat, first guess at the structure, which DFT may not use (15 atoms): 10 s on 4 vCPUs (Intel Xeon).", "r²SCAN+U single point, 9 runs: from 12 s (15 atoms, 18 k-points, light settings) to 65 s (15 atoms, 18 k-points, spin-polarised) on 4 vCPUs (Intel Xeon), summing to 6.2 min.", "r²SCAN+U single point, 2 runs (30 atoms, spin-polarised, light settings): 34 s (24 k-points) and 34 s (18 k-points) on 16 vCPUs (Intel Xeon).", "r²SCAN+U search for the lowest filling of the orbitals, 2 runs (15 atoms, 9 k-points, spin-polarised, light settings): 18 to 26 s each on 4 vCPUs (Intel Xeon).", "r²SCAN+U relaxation, 4 runs (spin-polarised): from 45 s (15 atoms, 100 k-points, 2 steps) to 4.0 min (30 atoms, 72 k-points, 2 steps) on 16 vCPUs (Intel Xeon), summing to 7.1 min.", "r²SCAN+U single point with band energies, 3 runs (15 atoms, spin-polarised): from 19 s (18 k-points, bands at 14 k-points) to 62 s (144 k-points, bands at 44 k-points) on 16 vCPUs (Intel Xeon), summing to 2.0 min.", "r²SCAN+U+SOC single point with band energies, 2 runs (15 atoms, 18 k-points): 2.1 min (bands at 14 k-points) and 6.6 min (with a search for the band edges over many further k-points) on 16 vCPUs (Intel Xeon).", "Together these used 5.5 vCPU-hours."]}}